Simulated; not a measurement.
{"formula": "Sr2CoMoO6", "space_group": "C2/m", "property": "effective masses", "method": {"name": "r²SCAN+U without spin–orbit coupling or phonons, as the bare bands' conductivity masses, averaged over each edge's carriers at 300 K", "program": "The DFT code and BoltzTraP2 26.3.1"}, "notes": ["A carrier's mass is the harmonic mean over directions.", "The distance to the next band is the least at one k-point, among the states within 0.1 eV of the edge.", "The masses are averaged over magnetic domains.", "The moments are held in their order, which a real crystal may have lost at 300 K. Another order, even of nearly the same energy, can halve or double a heavy mass.", "These masses can depend strongly on the U, and with the same U two codes differed by a quarter in one of our tests. Real carriers in such a crystal may hop as small polarons, which are left out.", "The remaining notes are on the crystal's structure and ground state.", "In our tests on oxides, the gap in r²SCAN with a U missed measured ones by 0.5 eV on average, and was about as often too wide as too narrow.", "r²SCAN+U can choose the wrong magnetic order, or give one to a crystal that really has none.", "With a U, an order of the d orbitals can distort a crystal far more than it really does."], "caution": "Some of these results are doubtful; see the notes after them.", "structure": {"cell": {"a": 9.689, "b": 5.58, "c": 5.632, "beta": 125.52}, "sites": [["Sr", "4i", 0.2512, 0, 0.7553], ["Co", "2a", 0, 0, 0], ["Mo", "2d", 0, 0.5, 0.5], ["O", "4i", 0.2603, 0, 0.3149], ["O", "8j", 0.0289, 0.2593, 0.7677]], "relaxed_in": "r²SCAN+U (U = 2.3 eV on Co and 2.7 eV on Mo)", "starting_structure": "a calculated one from the Materials Project"}, "values": {"electron_mass_mₑ": 2.5, "electron_masses_by_direction_mₑ": {"along b": 1.8, "at 10° from [10−1]": 2.7, "at 25° from [101]": 3.5}, "electron_density_of_states_mass_mₑ": 2.4, "effective_density_of_conduction_states_at_300_K_per_cm3": 9.3e+19, "distance_to_the_next_conduction_band_of_its_spin_eV": 0.24, "hole_mass_mₑ": 5.7, "hole_masses_by_direction_mₑ": {"at 13° from a": 3.5, "along b": 7.5, "at 13° from the normal to the ab plane": 9.5}, "hole_density_of_states_mass_mₑ": 9.0, "effective_density_of_valence_states_at_300_K_per_cm3": 6.8e+20, "distance_to_the_next_valence_band_of_its_spin_eV": 0.05}, "ground_state": {"method": "r²SCAN+U", "program": "dft", "energy_above_hull_meV_per_atom": 0, "magnetic_order": "antiferromagnetic"}, "notes_on_the_results": {"notes": ["The magnetic cell is twice as large as the crystal's primitive cell. That folds the bands, so the next band can be the same one, brought from another wavevector.", "The remaining notes are on the crystal's structure and ground state.", "The crystal's relaxation began in space group I4/mmm with 10 atoms in the primitive cell, and didn't keep that symmetry."], "on_the_method": {"known_error": "We have no test on magnets or on bands as narrow as its holes', whose masses depend strongly on the functional and the U, and whose real carriers often hop as small polarons."}}, "run_times": {"this_property": ["r²SCAN+U single point with band energies, 5 runs (20 atoms, 192 k-points, spin-polarised): from 36 s (bands at 72 k-points) to 56 s (bands at 320 k-points) on 16 vCPUs, summing to 3.9 min.", "BoltzTraP2, band interpolation and Boltzmann transport (20 atoms, 14 bands, 460 irreducible k-points): 12 s on 4 vCPUs (Intel Xeon).", "Together these used 64 vCPU-minutes."]}}